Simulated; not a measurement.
{"formula": "Tl2Sn2Si2O7", "space_group": "P-3m1", "property": "effective masses", "method": {"name": "r²SCAN without spin–orbit coupling or phonons, as the bare bands' conductivity masses, averaged over each edge's carriers at 300 K", "program": "The DFT code and BoltzTraP2 26.3.1", "known_error": "In our tests against HSE06 with spin–orbit coupling, r²SCAN's mean masses were 8% off for the electrons of 12 semiconductors and 13% off for the holes of nine, which were mostly too light."}, "notes": ["A carrier's mass is the harmonic mean over directions.", "The distance to the next band is the least at one k-point, among the states within 0.1 eV of the edge.", "Spin–orbit coupling on its heavy atoms can change the masses markedly.", "The remaining notes are on the crystal's structure and ground state.", "The gap in r²SCAN is typically 20 to 30% too narrow, by our tests."], "structure": {"cell": {"a": 5.601, "c": 7.995}, "sites": [["Tl", "2d", "1/3", "2/3", 0.4006], ["Sn", "2d", "1/3", "2/3", 0.8833], ["Si", "2c", 0, 0, 0.2047], ["O", "1a", 0, 0, 0], ["O", "6i", 0.1592, 0.8408, 0.7308]], "relaxed_in": "r²SCAN", "starting_structure": "a calculated one, made by putting other elements into a structure from the Materials Project or the Crystallography Open Database and relaxing it with the learned potential PET-OMat"}, "values": {"electron_mass_mₑ": 0.48, "electron_masses_by_direction_mₑ": {"in the ab plane": 0.41, "along c": 0.68}, "electron_density_of_states_mass_mₑ": 0.76, "effective_density_of_conduction_states_at_300_K_per_cm3": 1.7e+19, "conduction_bottom_at": "K", "distance_to_the_next_conduction_band_eV": 1.28, "hole_mass_mₑ": 2.2, "hole_masses_by_direction_mₑ": {"in the ab plane": 3.2, "along c": 1.3}, "hole_density_of_states_mass_mₑ": 2.9, "effective_density_of_valence_states_at_300_K_per_cm3": 1.3e+20, "valence_top_at": "Γ", "distance_to_the_next_valence_band_eV": 0.97}, "ground_state": {"method": "r²SCAN", "program": "dft", "energy_above_hull_meV_per_atom": 0, "magnetic_order": "none"}, "run_times": {"this_property": ["r²SCAN single point with band energies, 3 runs (13 atoms, 48 k-points): from 5 s (bands at 4 k-points) to 8 s (bands at 38 k-points) on 4 vCPUs (AMD EPYC), summing to 18 s.", "r²SCAN single point with band energies, 4 runs (13 atoms, 48 k-points): from 7 s (bands at 158 k-points) to 15 s (bands at 320 k-points) on 16 vCPUs, summing to 42 s.", "BoltzTraP2, band interpolation and Boltzmann transport (13 atoms, 2 bands, 294 irreducible k-points): 10 s on 4 vCPUs (Intel Xeon).", "Together these used 13 vCPU-minutes."]}}